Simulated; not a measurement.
{"formula": "Sr2ScTaO6", "space_group": "P2_1/c", "property": "point defect", "of": {"defect": "Ti on Ta's site"}, "method": {"name": "HSE06 supercell at one k-point, with the atoms held where r²SCAN left them after a search in PBEsol, and corrected for its size", "program": "VASP 6.6.1, with our DFT code for the band gap and the permittivities, and pydefect 0.10.1 for the correction", "known_error": "Only two deep acceptors' levels were checked, which were 0.06 and 0.13 eV deeper than measured; it binds localised holes less deeply than our study in r²SCAN, by up to 2 eV in the widest gaps."}, "notes": ["Charges from +3 to −2 were calculated, in a supercell of 80 atoms whose images lie 11.4 Å apart. There, at one mean-value k-point, away from Γ, VASP relaxed 18 defect structures with PBEsol, and then, with r²SCAN, the best at each charge that the defect held. A relaxation stops, often at its first step in the second functional, once it is predicted to gain under 4 meV more in the first or 8 meV in the second, and that gain is counted. One that runs out of steps may have up to 50 meV left. The size correction (after Kumagai and Oba) uses a static permittivity of 30 to 36 by axis.", "The remaining notes are on the crystal's structure and ground state.", "In a wide-gap oxide of Ti, V, Nb, Ta, Mo or W, the gap in r²SCAN is typically 0 to 15% below the measured edge of absorption, by our tests."], "caution": "Some of these results are doubtful; see the notes after them.", "values": {"stable_charges": null, "transition_levels": null}, "structure": {"cell": {"a": 5.703, "b": 5.704, "c": 9.862, "beta": 125.28}, "sites": [["Sr", "4e", 0.2539, 0.0201, 0.7499], ["Sc", "2a", 0, 0, 0], ["Ta", "2d", 0.5, 0, 0.5], ["O", "4e", 0.197, 0.0098, 0.2569], ["O", "4e", 0.2619, 0.7173, 0.0309], ["O", "4e", 0.3153, 0.2299, 0.0316]], "relaxed_in": "r²SCAN", "starting_structure": "a calculated one from the Materials Project"}, "ground_state": {"method": "r²SCAN", "program": "our DFT code", "energy_above_hull_meV_per_atom": 0, "magnetic_order": "none"}, "notes_on_the_results": {"notes": ["VASP then ran HSE06 on seven of the defect's structures and on the perfect cell, with the atoms held. Those are the states that were stable in r²SCAN or might become so, with any other spin that lay lowest in PBEsol but that neither of the two could hold, and the hybrid hasn't tested any other charge. The valence-band top is the perfect cell's highest level, moved by r²SCAN's step from its k-point to the true top, and the gap of 5.1 eV is HSE06's by our DFT code. These values leave out spin–orbit coupling, which narrows the ground state's gap by 0.06 eV.", "Its levels in HSE06 aren't settled, since not every run finished soundly.", "Counting from the valence-band top, the study from r²SCAN's energies, in the same gap, has (+2/+1) at 0.67 eV; (+1/0) unsettled at 0.74 eV; (0/−1) at 0.98 eV; (−1/−2) at 4.94 eV. That study's energy at a charge of 0 isn't plain r²SCAN's, whose self-interaction tends to spread a carrier. The trapped hole's energy is taken from its orbital, as calculated in the same structure without that carrier. Not all of that study's levels are settled.", "These further numbers aren't settled. By HSE06's own states, at +2, +1, 0, −1 and −2, (+2/+1) lies 0.22 eV above the valence-band top, the metastable (0/−1) lies 0.72 eV above the valence-band top, (+1/−1) lies 0.99 eV above the valence-band top and (−1/−2) lies 0.18 eV below the conduction-band bottom."]}, "run_times": {"this_property": ["Our DFT code, r²SCAN single point (20 atoms, 36 k-points): 6 s on 4 vCPUs (Intel Xeon 6975P-C).", "Our DFT code, HSE06 single point with band energies (20 atoms, 24 k-points, bands at 3 k-points): 56 s on 16 vCPUs (AMD EPYC).", "Our DFT code, r²SCAN single point with band energies (20 atoms, 80 k-points, bands at 4 k-points): 27 s on 4 vCPUs (Intel Xeon).", "Our DFT code, r²SCAN DFPT Γ-point phonons, permittivity and Born charges with their ground state (20 atoms, 36 k-points, further k-points of its own for the field's response): 39 s on 16 vCPUs (AMD EPYC).", "pydefect, finite-size charge corrections, 31 runs: 2 to 4 s each on 4 vCPUs (Intel Xeon), summing to 74 s.", "Its runs, timed or not, include those on the perfect crystal, and the semilocal search for the defect's structures."]}}